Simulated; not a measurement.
{"formula": "MgBe2As2", "space_group": "P-3m1", "property": "spin–orbit splittings at the band edges", "method": {"name": "r²SCAN with spin–orbit coupling", "program": "dft", "known_error": "In our tests on 11 semiconductors with no atom heavier than tellurium, r²SCAN's split-off energies were typically 5% under the measured ones (in Carrier and Wei, arXiv:cond-mat/0403409), while its gaps are usually too narrow, and its spin splittings have had only one test against measurement (Sakano et al., arXiv:1205.3005)."}, "notes": ["The bands, and so the gap, were made self-consistent with spin–orbit coupling, with no atom moved.", "The crystal has an inversion, which with time reversal keeps every level twofold, so no band's spins are split."], "caution": "Some of these results are doubtful; see the notes after them.", "structure": {"cell": {"a": 3.779, "c": 6.416}, "sites": [["Mg", "1a", 0, 0, 0], ["Be", "2d", "1/3", "2/3", 0.375], ["As", "2d", "1/3", "2/3", 0.7362]], "relaxed_in": "r²SCAN", "starting_structure": "a calculated one from the Materials Project"}, "values": {"r²SCAN_gap_without_the_coupling_eV": 0.86, "r²SCAN_gap_with_the_coupling_eV": 0.75, "valence_top_at": "Γ", "conduction_bottom_at": "K", "valence_spin_splitting_meV": 0, "valence_spin_splitting_coefficient_α_eV_Å": 0, "conduction_spin_splitting_meV": 0, "conduction_spin_splitting_coefficient_α_eV_Å": 0}, "ground_state": {"method": "r²SCAN", "program": "dft", "energy_above_hull_meV_per_atom": 0, "magnetic_order": "none"}, "notes_on_the_results": {"notes": ["Without the coupling, the valence edge at Γ has three levels within 424 meV. With it, the second pair of levels there lies 160 meV lower than the first, and the third 596 meV lower. The closest fit to one threefold level has a split-off energy of 326 meV. That doesn't count as a value, since levels so far apart may be unrelated, and fit by chance.", "Without the coupling, the conduction edge isn't a threefold level that lies clear of the other bands, so it gets no split-off energy.", "The remaining notes are on the crystal's structure and ground state.", "At its size, the gap in r²SCAN is typically 20 to 40% too narrow, by our tests, and can be under half the real one."]}, "run_times": {"this_property": ["r²SCAN+SOC single point with band energies (5 atoms, 240 k-points, with a search for the band edges over many further k-points): 4 s on 16 vCPUs (AMD EPYC)."]}}